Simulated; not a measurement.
{"formula": "Ta2FePdSn2", "space_group": "I-42d", "property": "Mössbauer parameters", "of": {"nucleus": "119Sn"}, "method": {"name": "r²SCAN", "program": "dft", "known_error": "In our tests its isomer shifts missed 27 measured ones by 0.12 mm/s on average, and its splittings were typically a quarter off, and too large for tin(II)."}, "notes": ["The parameters are for atoms at rest. Velocities are for the γ ray of 23.87 keV. The splitting has the sign of eQVzz, for the excited level's tabulated quadrupole moment Q of −132 mb (Stone, IAEA, INDC(NDS)-0833, 2021).", "The isomer shift is against CaSnO₃ or SnO₂, from the density at the nucleus by a straight line that is fitted to the measured shifts of 27 sites. How well it ranks similar crystals hasn't been tested.", "Spin–orbit coupling is left out, which can move the gradients at and beside Ta and Sn. In our tests it moved some heavy elements' by next to nothing, and Bi's in Bi₂Se₃ by over half.", "Where the asymmetry is near 1, the signs and Vzz's axis say little.", "The remaining notes are on the crystal's structure and ground state.", "r²SCAN puts the magnetic metals Cr, Fe and Co too low in energy beside many of their compounds, so one that has been made can seem unstable, most of all where that element is among its competing phases.", "In an intermetallic compound, boride, carbide or silicide of a transition metal, the gap in r²SCAN can be too wide as well as too narrow."], "structure": {"cell": {"a": 6.09, "c": 12.065}, "sites": [["Ta", "8d", 0.2307, 0.25, 0.125], ["Fe", "4a", 0, 0, 0], ["Pd", "4b", 0, 0, 0.5], ["Sn", "8d", 0.7572, 0.25, 0.125]], "relaxed_in": "r²SCAN", "starting_structure": "a calculated one from the Open Quantum Materials Database"}, "values": {"sites": {"Sn": {"isomer_shift_mm_per_s": 1.39, "quadrupole_splitting_mm_per_s": 0.23, "Vzz_1e21_V_per_m2": 2.41, "asymmetry": 0.98}}}, "ground_state": {"method": "r²SCAN", "program": "dft", "energy_above_hull_meV_per_atom": 71, "magnetic_order": "none"}, "notes_on_the_results": {"notes": ["At Sn the asymmetry is so near 1 that the quadrupole splitting and Vzz have no sign.", "By Löwdin's projections, Sn's valence shell holds 1.32 s and 3.14 p electrons, of which the p orbital along the axis of Vzz holds 1.05 electrons, and the two across it 1.04 each on average. These counts move charge from anions to cations, so they compare only between sites with like neighbours, and to about 0.03 electron. In our tests an imbalance of under 0.2 electron followed the gradient poorly. In a few test crystals an s electron was worth about +3.6 mm/s of shift, and a p electron −0.4."]}, "run_times": {"this_property": ["r²SCAN single point with electric field gradients (12 atoms, 200 k-points): 27 s on 4 vCPUs (AMD EPYC).", "r²SCAN single point (12 atoms, 200 k-points): 39 s on 4 vCPUs (AMD EPYC).", "Together these used 4.4 vCPU-minutes."]}}